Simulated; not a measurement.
{"formula": "K2Tl3GaBr6", "space_group": "C2/m", "property": "orbital make-up of the electronic states", "method": {"name": "r²SCAN+rVV10, with Löwdin's projections of the states", "program": "our DFT code", "known_error": "In our tests on 61 crystals, our DFT code and VASP agreed within 0.05 eV on a centre and 1 point on a share nine times in ten, but another choice of orbitals often changes a share by 10 to 60% of itself, and typically moves a centre by 0.1 eV, or by 0.3 for an early metal's d and 0.7 for a metal's p."}, "notes": ["Our DFT code projects the states on free atoms' orbitals, made orthogonal by Löwdin's method, and our own script averages over energy, so counts and shares are approximate.", "A shell's centre is the mean energy of the middle 80% of its filled states, over all its element's atoms, and its marks are the means around their 10% and 90% points. Its count includes its share of the bonds, so a formally empty shell has one too.", "Energies are from the valence-band top, and states are counted down to −17 eV. A shell may have gaps between its marks, so its centre is a mean and needn't be a level. Weight in a distant band can pull a mark far out, and the centre too.", "The shares of the highest filled and the lowest empty state are means over any states that are degenerate with them. Those within 0.3 eV can differ, since a flatter band nearby can outweigh that state.", "The rest of the states lies in shells that aren't named, such as most elements' outer s, or in no orbital, as between the atoms. Most metals' empty p shells aren't projected on, so their neighbours' counts and shares take in part of that weight.", "These states are calculated without spin–orbit coupling, which would split Br 4p and Tl 6p.", "The remaining notes are on the crystal's structure and ground state.", "Without spin–orbit coupling, the gap in r²SCAN+rVV10 of a halide of Tl or Pb is typically about 10% too narrow.", "With spin–orbit coupling a gap in r²SCAN+rVV10 is usually too narrow, so it needn't be nearer the real one than the gap without."], "values": {"filled_shells": {"K 3p": {"electrons_per_atom": 6.0, "centre_eV": -12.84, "lower_mark_eV": -13.0, "upper_mark_eV": -12.8}, "Tl 6s": {"electrons_per_atom": 1.9, "centre_eV": -3.98, "lower_mark_eV": -5.1, "upper_mark_eV": -0.9}, "Tl 6p": {"electrons_per_atom": 0.8, "centre_eV": null, "lower_mark_eV": null, "upper_mark_eV": -1.9}, "Ga 4s": {"electrons_per_atom": 1.9, "centre_eV": -3.08, "lower_mark_eV": -4.9, "upper_mark_eV": -0.3}, "Ga 4p": {"electrons_per_atom": 0.9, "centre_eV": null, "lower_mark_eV": null, "upper_mark_eV": -1.6}, "Br 4p": {"electrons_per_atom": 5.5, "centre_eV": -2.07, "lower_mark_eV": -3.5, "upper_mark_eV": -1.0}}, "shares_within_0.3_eV_of_the_valence_band_top_percent": {"Br 4p": 57, "Ga 4s": 28, "Tl 6s": 10, "Tl 6p": 3, "Ga 4p": 1, "the rest": 1}, "shares_within_0.3_eV_of_the_conduction_band_bottom_percent": {"Tl 6p": 50, "Ga 4p": 32, "Br 4p": 4, "the rest": 13}, "shares_of_the_highest_filled_state_percent": {"Br 4p": 58, "Ga 4s": 28, "Tl 6s": 11, "Tl 6p": 1, "the rest": 1}, "shares_of_the_lowest_empty_state_percent": {"Tl 6p": 47, "Ga 4p": 37, "Br 4p": 3, "the rest": 13}}, "structure": {"cell": {"a": 20.15, "b": 4.589, "c": 9.261, "beta": 104.12}, "sites": [["K", "4i", 0.3352, 0, 0.1676], ["Tl", "2a", 0, 0, 0], ["Tl", "4i", 0.3318, 0, 0.663], ["Ga", "2c", 0, 0, 0.5], ["Br", "4i", 0.16, 0, 0.5861], ["Br", "4i", 0.1686, 0, 0.0808], ["Br", "4i", 0.4996, 0, 0.7377]], "relaxed_in": "r²SCAN+rVV10", "starting_structure": "a calculated one from the Alexandria database"}, "ground_state": {"method": "r²SCAN+rVV10", "program": "our DFT code", "energy_above_hull_meV_per_atom": 63, "magnetic_order": "none"}, "notes_on_the_results": {"notes": ["Part of Tl 6p lies far down, among the s bands, which pull its lower mark down to −14.4 eV, and can pull its centre too, which comes out at −4.23 eV, so neither is given as a value.", "Part of Ga 4p lies far down, among the s bands, which pull its lower mark down to −14.4 eV, and can pull its centre too, which comes out at −3.89 eV, so neither is given as a value.", "The highest energy at which K 3p holds most of the states is −12.71 eV, and the next band begins 2.20 eV above that."]}, "run_times": {"this_property": ["Our DFT code, r²SCAN+rVV10 single point with density of states (12 atoms, 108 k-points, 1,183-point k-mesh for the density of states): 67 s on 16 vCPUs (Intel Xeon)."]}}